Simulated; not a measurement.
{"formula": "Zr2Cu2Al3", "space_group": "Cmcm", "property": "optical response and colour of a metal", "method": {"name": "r²SCAN", "program": "dft", "known_error": "In our tests on 21 metals, its reflectance near 633 nm missed the measured one by 4 percentage points in the median, but by 19 to 28 in copper, TiN and AuAl₂, and in an earlier test by 38 in VN."}, "notes": ["The spectrum is that of independent particles, without local fields or spin–orbit coupling. The free electrons' damping isn't calculated, but taken as 0.1 eV. The transitions between bands are smeared by 0.1 eV, and their lifetimes, which would smooth peaks and dips, are left out.", "A reflectance is a flat surface's at normal incidence, and the colour is that of its mirror reflection in daylight. They and ε are means over polarisations. The film is free-standing and has that mean ε, and the sunlight is AM1.5G. The sphere is far smaller than the wavelength, and a value for a range is a mean over photon energy.", "r²SCAN puts the filled d bands of Cu too high, so any transitions from them begin too low, in a true metal by some tenths of an eV.", "The lowest plasmon is taken as the first energy at which ε₁ rises through zero with an ε₂ under 2, or under 5 if that zero is sharp. The strongest peak of energy loss can lie far higher. Over 8 eV ε₁ often grazes zero, so the plasmon can be many eV wide, and another zero could have counted. Its energy hasn't been tested against measurement."], "values": {"unscreened_plasma_energy_of_free_electrons_eV": 2.99, "least_unscreened_plasma_energy_over_polarisations_eV": 2.7, "polarisation_of_plasmon_and_onset": "along a", "lowest_plasmon_eV": 15.35, "interband_onset_eV": null, "reflectance_percent": {"450 nm": 47, "550 nm": 48, "633 nm": 53, "650 nm": 55}, "permittivity_at_633_nm": {"ε1": -2.3, "ε2": 16}, "interband_ε2": {"0.5 eV": 46, "0.75 eV": 47, "1 eV": 39, "1.25 eV": 33, "1.5 eV": 30, "2 eV": 16, "3 eV": 12, "5 eV": 12}, "plasmonic_quality_−ε1/ε2_at_633_nm": 0.14, "colour_CIELAB": {"L*": 75, "a*": 2, "b*": 2, "C*": 3}, "sunlight_absorbed_by_an_opaque_piece_percent": 44, "daylight_through_a_10_nm_film_percent": 29, "width_of_hyperbolic_range_eV": 0.0, "absorption_of_a_small_sphere_in_water_um2_per_um3": {"400 to 700 nm": 16, "700 to 1350 nm": 4.7}, "mean_interband_ε2_from_800_to_2500_nm": 40}, "structure": {"cell": {"a": 4.122, "b": 17.638, "c": 6.476}, "sites": [["Zr", "4c", 0, 0.0372, 0.25], ["Zr", "4c", 0, 0.8422, 0.25], ["Cu", "8f", 0, 0.3008, 0.5487], ["Al", "4c", 0, 0.2113, 0.25], ["Al", "8f", 0, 0.4322, 0.054]], "relaxed_in": "r²SCAN", "starting_structure": "a calculated one from the Alexandria database"}, "ground_state": {"method": "r²SCAN", "program": "dft", "energy_above_hull_meV_per_atom": 108, "magnetic_order": "none"}, "notes_on_the_results": {"notes": ["The free electrons' plasma energy is 2.99 eV (3.5 along a, 2.7 along b and 2.7 along c). The plasmon is given for light polarised along a, where the crystal conducts best. That polarisation's ε₁ first rises through zero at 0.54 eV, but with an ε₂ of 38 that is too damped to count as a plasmon. The lowest zero that is sharp, or has little loss, is the plasmon at 15.35 eV.", "Up to 8 eV, the mean ε₂ of the transitions between bands has a local peak of 53 at 0.6 eV. For light polarised along a, the ε₂ of the transitions between bands is already over 1 at 0.3 eV, the lowest energy that is looked at, so no onset is given. A clear window, in which it stays under 1 just above the plasmon, is looked for only where the plasmon lies under 5 eV.", "At 633 nm, by axis, ε is 0.31 + 12i along a, −6.0 + 20i along b and −1.3 + 17i along c. Depending on the polarisation, it reflects 45% along a, 60% along b and 53% along c, a contrast of 15 points.", "The absorption of a small sphere of it in water has no strong, clear peak between 0.5 and 5 eV, but rises to 44 μm² per μm³ by 5 eV. The sphere's plasmon needs ε₁ near −3.5 and a small ε₂.", "From 1.95 eV to 2.92 eV, ε₁ is negative for one polarisation and positive for another, and that is the widest of several such stretches. But to count as hyperbolic it has to be larger in size than ε₂ in both, and no such range is 0.05 eV wide. Within that stretch it comes nearest at 2.08 eV, where ε is 3.0 + 12i along a, −4.1 + 17i along b and −0.14 + 17i along c."]}, "run_times": {"this_property": ["r²SCAN single point with independent-particle optics (14 atoms, 288 k-points, 162 bands, k·p interpolation between the k-points): 4.2 min on 4 vCPUs (Intel Xeon)."]}}